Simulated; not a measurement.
{"formula": "NaAu2O4", "space_group": "I4_1/a", "property": "relaxed structure and formation energy", "method": {"name": "r²SCAN", "program": "our DFT code", "known_error": "On oxides and halides in our tests, it missed measured formation enthalpies by 0.07 eV per atom and volumes by 1% on average. Its competing phases and elements may have used any of our builds. Put on one zero, their energies agreed within 0.13 meV per atom in nine of ten, but about one magnetic run in fifty ended in another state."}, "notes": ["A learned potential took the relaxation's first steps, and DFT finished it. No distortion of lower symmetry was looked for, except any that an order of spins or orbitals brings, so the crystal may be unstable against one.", "The values with spin–orbit coupling rest on a further run, with no atom moved and the spins started along c. All the others leave it out. In our tests on six compounds, our DFT code and VASP differed by 0.01 eV per atom on average in the coupling's effect on the formation energy.", "The hull is built from a list of measured and predicted phases of these elements, in the same method. Most of those were relaxed by a learned potential and then loosely by DFT, which in a few left the potential's cell as it was.", "In our tests the cohesive energies of 22 transition metals missed by 0.4 eV per atom on average, and a compound carries its elements' errors in proportion.", "The states at the Fermi level are averaged over about 0.1 eV.", "The formation energy is relative to bcc Na, fcc Au and O₂ molecules.", "Without a U, r²SCAN can turn an insulating oxide or halide with moments into a metal.", "r²SCAN can give a metal moments that are too large, or that the real one lacks, and can choose the wrong order."], "values": {"formation_energy_eV_per_atom": -0.525, "energy_above_hull_meV_per_atom": 45, "cohesive_energy_eV_per_atom": 3.28, "band_gap_eV": 0.0, "states_at_fermi_level_per_eV_per_atom": 0.34, "unenhanced_sommerfeld_coefficient_mJ_per_K2_per_mol_of_atoms": 0.81, "density_g_per_cm3": 8.35, "volume_Å3_per_atom": 13.66, "magnetic_order": "ferromagnetic", "kind_of_order_is_decided_in_this_method": true, "net_moment_μB_per_formula_unit": 1.0, "formation_energy_with_spin_orbit_eV_per_atom": -0.559, "band_gap_with_spin_orbit_eV": 0.0, "states_at_fermi_level_with_spin_orbit_per_eV_per_atom": 0.35, "dimensions_of_bonding": 3, "is_polar": false, "nearest_neighbours_Å": {"Au–O": 1.97, "Na–O": 2.55}, "neighbours": {"Na": "8 O (4 at 2.55 and 4 at 2.68 Å)", "Au": "4 O at 1.97 Å [AuO₄ square, angles 86 to 94°]", "O": "2 Au at 1.97 Å (116° apart) and 2 Na at 2.55 and 2.68 Å"}, "shortest_distances_of_other_pairs_Å": {"Au–Au": 3.07, "Na–Au": 3.66, "Na–Na": 3.98}, "lowest_mixture_of_other_formulas": [{"formula": "NaAuO2", "space_group": "P2_1/c", "share_of_atoms": 0.571, "formation_energy_eV_per_atom": -0.905, "structure_is_by_analogy": true}, {"formula": "Au2O3", "space_group": "Fdd2", "share_of_atoms": 0.357, "formation_energy_eV_per_atom": -0.144, "structure_is_from": "the Materials Project"}, {"formula": "O2", "space_group": "C2/m", "share_of_atoms": 0.071, "formation_energy_eV_per_atom": -0.028, "structure_is_from": "the Materials Project"}], "energy_above_that_mixture_meV_per_atom": 45}, "structure": {"origin_choice": 2, "cell": {"a": 6.13, "c": 10.176}, "sites": [["Na", "4a", 0, 0.25, 0.125], ["Au", "8d", 0, 0, 0.5], ["O", "16f", 0.1562, 0.0266, 0.3311]], "relaxed_in": "r²SCAN", "before_relaxation": {"source": "a calculated one from the Alexandria database", "space_group": "I4_1/a", "origin_choice": 2, "cell": {"a": 6.267, "c": 10.332}, "sites": [["Na", "4a", 0, 0.25, 0.125], ["Au", "8d", 0, 0, 0.5], ["O", "16f", 0.158, 0.0256, 0.3314]]}}, "notes_on_the_results": {"notes": ["Through its 8 O, Na shares edges with 4 Na and 4 Au, and corners with 8 Au. Through its 4 O, Au shares edges with 2 Na, and corners with 4 Na and 4 Au (Au–O–Au 116°).", "Learned potentials relaxed some other structures of this formula and put them higher, and DFT didn't calculate them. The nearest is in space group P4_2/mmc, and is estimated to lie about 105 meV per atom higher.", "The relaxed crystal is itself among the listed phases, one from Alexandria."]}, "run_times": {"relaxation_and_ground_state": ["The learned potential PET-MAD, first guess at the structure, which DFT may not use (14 atoms): 13 s on 4 vCPUs (Intel Xeon).", "Our DFT code, r²SCAN single point, 6 runs (14 atoms): from 10 s (5×5×5 k-mesh, light settings) to 24 s (5×5×5 k-mesh, spin-polarised, light settings) on 4 vCPUs (Intel Xeon), summing to 1.7 min.", "Our DFT code, r²SCAN single point, 6 runs (14 atoms, spin-polarised): from 8 s (5×5×5 k-mesh, light settings) to 72 s (8×8×8 k-mesh) on 16 vCPUs (Intel Xeon), summing to 2.4 min.", "Our DFT code, r²SCAN relaxation (14 atoms, 6×6×6 k-mesh, spin-polarised, 5 steps): 19 s on 16 vCPUs (Intel Xeon).", "Our DFT code, r²SCAN single point with band energies, 2 runs (14 atoms, 8×8×8 k-mesh, spin-polarised): 24 s (bands at 9 k-points) and 45 s (bands at 168 k-points) on 16 vCPUs (Intel Xeon).", "Our DFT code, r²SCAN single point with density of states (14 atoms, 5×5×5 k-mesh, 10×10×10 k-mesh for the density of states, spin-polarised): 21 s on 16 vCPUs (Intel Xeon).", "Our DFT code, r²SCAN+SOC single point with density of states (14 atoms, 5×5×5 k-mesh, 10×10×10 k-mesh for the density of states): 73 s on 16 vCPUs (Intel Xeon).", "Together these used 94 vCPU-minutes."]}}